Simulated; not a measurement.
{"formula": "CuCdCr4O8", "space_group": "I-4m2", "property": "magnetic ground state among collinear orders", "method": {"name": "r²SCAN+U (U = 1 eV on Cr)", "program": "dft", "known_error": "On oxides and halides with a U in our tests, it told rightly whether a magnet has a net moment or is an antiferromagnet in 158 of 184, missed measured ordered moments by 0.3 μB on average, and gave an order to 10 of 11 that really have none. Its competing phases and elements may have used any of our builds. Put on one zero, their energies agreed within 0.13 meV per atom in nine of ten, but about one magnetic run in fifty ended in another state."}, "notes": ["The moments are spins alone, and a site's is that within a sphere whose radius is about 0.4 of its atom's shortest bond.", "A label such as O2 counts that element's sites, in the structure's order.", "r²SCAN binds monovalent Cu in oxides too weakly against divalent Cu and the metal, by about 0.1 eV for each Cu atom in our test against measurement. So it makes Cu₂O unstable against CuO and Cu, though the real one is stable."], "caution": "Some of these results are doubtful; see the notes after them.", "values": {"magnetic_order": "antiferromagnetic", "kind_of_order_is_decided_in_this_method": true, "net_moment_μB_per_formula_unit": 0.0, "site_moments_μB": {"Cu": [0.59, -0.59], "Cr": [2.41, -2.41], "O2": [0.05, -0.05]}, "list_of_orders": [{"order": "the ground state's order (spins opposed in 2/3 of the Cr–Cr pairs at 2.99 Å and none at 3.01 Å)", "energy_meV_per_magnetic_atom": -8.5}, {"order": "spins opposed in half of the Cr–Cr pairs at 2.99 Å and half at 3.01 Å", "energy_meV_per_magnetic_atom": -6.8}, {"order": "spins opposed in none of the Cr–Cr pairs at 2.99 Å and 2/3 at 3.01 Å", "energy_meV_per_magnetic_atom": 0.0}, {"order": "parallel spins on Cr with Cu opposed (0.5 μB on Cu)", "energy_meV_per_magnetic_atom": 0}]}, "structure": {"cell": {"a": 6.077, "c": 8.196}, "sites": [["Cu", "2a", 0, 0, 0], ["Cd", "2c", 0, 0.5, 0.25], ["Cr", "8i", 0.2515, 0, 0.3745], ["O", "8i", 0.2075, 0, 0.6119], ["O", "8i", 0.2823, 0, 0.1268]], "relaxed_in": "r²SCAN+U (U = 1 eV on Cr)", "starting_structure": "a calculated one from the Alexandria database"}, "ground_state": {"method": "r²SCAN+U", "program": "dft", "energy_above_hull_meV_per_atom": 22}, "notes_on_the_results": {"notes": ["By their coarse meshes of k-points, the list's energies can be several meV off.", "The crystal's relaxation began in space group F-43m with 14 atoms in the primitive cell, and didn't keep that symmetry.", "Spins are opposed in all of the Cr–Cr pairs at 2.95 Å and in none at 2.98 Å. The spins form alternating (001) layers, 1.0 to 2.0 Å apart. In the usual cubic axes of the undistorted crystal, they are (100) layers.", "This is the lowest state found from 20 collinear starts. The list's distances and energies, per Cu or Cr atom, are from rougher runs with fewer k-points, on the structure to which parallel spins first relaxed. With the two compared states relaxed and with the full k-points, this state lies 5.3 meV per Cu or Cr atom below the state whose large Cr spins are parallel. The list leaves out further states, from +4.3 up. In the list, the state at 0 is a metal.", "The starting structure's symmetry leaves electrons in a partly filled degenerate level, which this order's lower symmetry splits. Parallel spins weren't found with the same distortion, so the small difference between the two may hold more than a coupling of the spins.", "The crystal has moments on Cu, which has no U, and in our tests on such compounds the gap in r²SCAN+U was typically a third of HSE06's."]}}